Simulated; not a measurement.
{"formula": "YbMoO4Cl", "space_group": "P-1", "property": "refractive index and optical absorption", "method": {"name": "r²SCAN by independent particles, moved to HSE06's gap, without excitons, local fields, phonons or spin–orbit coupling", "program": "dft", "known_error": "We have no test on compounds of ytterbium, and in our tests on 54 other crystals with direct gaps over 1.2 eV, it missed the refractive index measured below the gap by 3% on average."}, "notes": ["Spin–orbit coupling, which is left out, splits a partly filled f shell, and may change the gap and this spectrum markedly.", "The onsets share the error of HSE06's gap. We have no test on such magnets, and in our tests on 44 magnetic insulators of 3d metals HSE06 missed the measured gap by 0.7 eV on average.", "The remaining notes are on the crystal's structure and ground state.", "r²SCAN binds trivalent Yb too weakly, by about 0.6 eV for each Yb atom beyond its usual error, and divalent YbCl₂ by 0.4, in our tests against measurement. It also puts Yb's filled 4f levels too high, which narrows the gap of a compound of divalent Yb or closes it.", "Beside the open 4f shell of trivalent Ce, Eu or Yb, the gap in r²SCAN usually opens at the 4f levels, and was 4 to 8 times too narrow in our tests on five oxides.", "r²SCAN can choose the wrong magnetic order, or give one to a crystal that really has none."], "caution": "Some of these results are doubtful; see the notes after them.", "structure": {"cell": {"a": 5.9, "b": 6.506, "c": 6.856, "alpha": 73.89, "beta": 77.69, "gamma": 70.92}, "sites": [["Yb", "2i", 0.2424, 0.2006, 0.3657], ["Mo", "2i", 0.3815, 0.356, 0.7643], ["O", "2i", 0.0944, 0.5201, 0.6989], ["O", "2i", 0.3608, 0.251, 0.0292], ["O", "2i", 0.4197, 0.4775, 0.3077], ["O", "2i", 0.475, 0.1312, 0.63], ["Cl", "2i", 0.0007, 0.9652, 0.2716]], "relaxed_in": "r²SCAN", "starting_structure": "a calculated one from the Materials Project"}, "values": {"refractive_index_at_long_wavelengths": 1.88, "electronic_permittivity": 3.55, "refractive_index_at_589_nm": 1.92, "refractive_index_at_589_nm_by_polarisation": {"at 50° from b": 1.85, "at 11° from c": 1.94, "at 34° from a": 1.97}, "birefringence_at_long_wavelengths": 0.1, "birefringence_at_589_nm": 0.12, "abbe_number": 28, "onset_of_direct_absorption_at_1_per_μm_eV": 3.58, "onset_above_band_gap_eV": 0.05, "onset_of_direct_absorption_at_10_per_μm_eV": 3.64, "direct_absorption_at_589_nm_per_μm": 0, "efficiency_of_an_ideal_solar_cell_0.5_μm_thick_by_direct_absorption_percent": 0.9}, "ground_state": {"method": "r²SCAN", "program": "dft", "energy_above_hull_meV_per_atom": 0, "magnetic_order": "ferromagnetic", "kind_of_order_is_decided_in_this_method": false}, "notes_on_the_results": {"notes": ["The shift to HSE06's gap, of 2.97 eV, is probably set by d or f levels. It would then be false for the other transitions, and this spectrum far from the real one.", "Every transition is moved up by 2.97 eV, which makes the least direct gap 3.58 eV, as in HSE06. The band gap in HSE06 is 3.53 eV, and without a phonon or the flip of a spin nothing is absorbed between the two.", "The transition across r²SCAN's least direct gap, at Γ, is weak: its Kane energy 2|p|²/m is 0.02 eV, as a mean over polarisations. No transition at that point up to 3.0 eV higher has a mean Kane energy of 1 eV. But absorption is strong just above that gap, so the transition across the least direct gap doesn't describe the edge.", "Some polarisation reaches 1 per μm at 3.58 eV, and at 3.68 eV all of them do, a spread of 0.10 eV. The first polarisation lies at 35° from a and the last at 52° from b, 86° apart.", "Up to 11 eV, the mean ε₂, smoothed, has peaks of 1.2 at 3.8 eV and 4.5 at 8.0 eV.", "The shift exceeds the gap that it corrects, so the strength of the absorption near the edge is uncertain. Where that absorption is strong, the index is uncertain too, even at long wavelengths. In a magnet one shift for all transitions is crude, and those within an ion's own shell, which colour many such crystals, are missing. r²SCAN misplaces the f levels of Yb, so the transitions from or to them are unreliable.", "The remaining notes are on the crystal's structure and ground state.", "The crystal's relaxation began in space group C2/m with 14 atoms in the primitive cell, and didn't keep that symmetry.", "Learned potentials relaxed some other structures of this formula and put them higher, and DFT didn't calculate them, so one may still be lower.", "The magnetic order is undecided, since the lowest states are too close to rank with confidence."]}, "run_times": {"this_property": ["HSE06 single point with band energies (14 atoms, 36 k-points, bands at 11 k-points, spin-polarised): 11 min on 16 vCPUs (AMD EPYC).", "r²SCAN single point with independent-particle optics, 2 runs (14 atoms, 175 k-points, spin-polarised): 2.7 min (1 k-point for the optics, 40 empty bands) and 8.1 min (69 empty bands) on 16 vCPUs (AMD EPYC).", "Together these used 5.9 vCPU-hours."]}}